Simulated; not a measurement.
{"material": "amorphous Y₀.₉Nb₀.₁O₁.₆ on monolayer WSe₂", "family": "amorphous insulators on monolayer channels", "design": {"channel": "WSe2", "host": "Y", "guest": "Nb", "share": 0.1, "nitrogen": 0}, "what": "one periodic stack of amorphous Y₀.₉Nb₀.₁O₁.₆ and monolayer WSe₂, with two interfaces", "formula": "Nb4W12Y40H8O74Se24", "method": "A stack is periodic, with one perfect trigonal prismatic sheet of 12 formula units between the two faces of a film of the insulator. The film was melted and quenched alone by the learned potential PET-MAD, with every mass set to 25 u, and four hydrogens on each face, which extra anions balance (two H₂O in an oxide). Restraints kept it within 21 Å, the anions apart, and each hydrogen on an anion near its face. That potential, with D3's dispersion, laid the sheet on the film and set the stack's height. Then r²SCAN+rVV10 relaxed its atoms for up to about eight steps at Γ, and r²SCAN at one other k-point lined up the sheet and the film's middle by the potentials at their atoms. The insulator's edges are medians over 6 cells of the glass alone, which PET-MAD quenched and r²SCAN relaxed. They are from PBE0 with 1/ε∞ of exact exchange, in one snapshot of PET-MAD's zero-point and 300 K vibrations. The sheet is cut from the 2H crystal, as r²SCAN+rVV10 relaxes that. Its edges are the free sheet's in HSE06, each moved as spin–orbit coupling moves r²SCAN's. The code is our DFT code, but for the crystal, the spin–orbit shifts and the glass's ε∞, which are VASP's.", "check_against_measurements": {"summary": "This method failed its check, against 20 barriers for holes by photoemission on MoS₂ and WS₂ of one or more layers. A change of insulator was 1.31 eV off (root mean square), where 0.5 was allowed and predicting no change gives 1.28. The values were 1.0 eV off, and the worst, one each of TiO₂ and ZnO, 2.5 eV. Three changes of channel on silica were 0.95 eV off, against 0.57. Six conduction edges by internal photoemission were from 0.4 eV too low to 1.4 eV too high. These figures are from before hydrogen was tethered to the anions in the melt. The channel's gap, which the barrier for electrons subtracts, is unchecked, as are the density, the permittivity and the bonds.", "properties": {}}, "caveats": ["The barriers rest on the dipoles of the film's faces, which the potential and the assumed amount of hydrogen set, and the standard errors leave that out. The potential feels no long-range field, and nothing keeps a film unpolarised. So a stack's barriers are for the film's middle, between faces whose own can differ by 2 eV. An insulator that is grown on a sheet may meet it quite differently, and its screening of the sheet's gap isn't included.", "A stack has a gap if r²SCAN gives it over 0.3 eV at its one k-point. The others are averaged in, and the mean is unsound if they are the majority.", "By our own rule, a cell is partly crystallised if its cations' strongest Bragg peak is over half a perfect crystal's. Glassy ones have 0.15 to 0.4 of it, and some lie between.", "The hybrid's gaps of these glasses can miss those of real films by about 2 eV either way. Silica's is 9.9 eV against a measured 8.9 (Afanas'ev and Stesmans, 2000).", "The quick quench leaves defects in some films, such as molecules of water, or silicon with under four anions."], "this_stack": {"electron_barrier_ev": 2.385, "hole_barrier_ev": 1.548, "r2scan_gap_at_one_k_point_ev": 1.983}, "mean_of_all_stacks": {"electron_barrier_ev": 2.531, "hole_barrier_ev": 1.403, "percent_with_a_gap": 100.0}, "partly_crystallised": false, "strongest_bragg_peak_of_the_cations": 0.328, "closest_pair_across_without_hydrogen": {"atoms": "Se–O", "angstrom": 2.92}, "hydrogens_on_no_anion": 0, "oxygens_with_two_or_more_hydrogens": 0, "quench_ps": 15.0, "structure_from_learned_potential": {"lattice_angstrom": [[11.424, 0.0, 0.0], [-5.712, 9.894, 0.0], [0.0, 0.0, 24.199]], "sites_fractional": [["W", 0.1674, 0.6564, 0.0632], ["Se", 0.8355, 0.3224, 0.9918], ["Se", 0.8327, 0.3215, 0.1296], ["W", 0.3329, 0.9884, 0.0617], ["Se", 0.0024, 0.6558, 0.9928], ["Se", 0.9991, 0.6554, 0.1307], ["W", 0.168, 0.155, 0.0625], ["Se", 0.8351, 0.8221, 0.992], ["Se", 0.8352, 0.8236, 0.1297], ["W", 0.3347, 0.4885, 0.0637], ["Se", 0.0016, 0.1555, 0.9936], ["Se", 0.0001, 0.1552, 0.1304], ["W", 0.5014, 0.8224, 0.0623], ["Se", 0.1694, 0.4919, 0.9953], ["Se", 0.1663, 0.4881, 0.1316], ["W", 0.5019, 0.3217, 0.0625], ["Se", 0.1683, 0.9902, 0.9927], ["Se", 0.167, 0.9881, 0.1307], ["W", 0.6692, 0.6567, 0.0615], ["Se", 0.3362, 0.3226, 0.9949], ["Se", 0.335, 0.3213, 0.1316], ["W", 0.8337, 0.9884, 0.0613], ["Se", 0.5001, 0.6531, 0.995], ["Se", 0.5028, 0.6566, 0.1312], ["W", 0.6679, 0.1547, 0.0607], ["Se", 0.3327, 0.8217, 0.9944], ["Se", 0.335, 0.8231, 0.1312], ["W", 0.8353, 0.4889, 0.0607], ["Se", 0.5001, 0.1552, 0.9928], ["Se", 0.5009, 0.1524, 0.1294], ["W", 0.0017, 0.8229, 0.0612], ["Se", 0.6676, 0.488, 0.9929], ["Se", 0.6709, 0.4921, 0.1292], ["W", 0.0005, 0.3224, 0.062], ["Se", 0.6667, 0.9872, 0.9923], ["Se", 0.6683, 0.9895, 0.1302], ["Y", 0.1874, 0.6145, 0.7386], ["O", 0.9835, 0.6302, 0.3138], ["O", 0.0111, 0.0095, 0.7449], ["Y", 0.5444, 0.13, 0.746], ["Y", 0.9998, 0.6585, 0.8403], ["O", 0.419, 0.2273, 0.3609], ["Y", 0.3337, 0.5538, 0.8526], ["Y", 0.2773, 0.6665, 0.5964], ["O", 0.5983, 0.3154, 0.2306], ["O", 0.0111, 0.5488, 0.6719], ["Y", 0.037, 0.3654, 0.6358], ["O", 0.3093, 0.5032, 0.5477], ["Y", 0.9703, 0.6571, 0.6065], ["O", 0.0533, 0.5102, 0.56], ["O", 0.5553, 0.0421, 0.3479], ["O", 0.7938, 0.9218, 0.6653], ["Y", 0.1308, 0.4226, 0.493], ["O", 0.6495, 0.0075, 0.742], ["O", 0.4693, 0.9951, 0.822], ["O", 0.2956, 0.4725, 0.43], ["O", 0.9763, 0.2704, 0.3555], ["O", 0.897, 0.8165, 0.2696], ["O", 0.7516, 0.8227, 0.7967], ["O", 0.8189, 0.9861, 0.349], ["Y", 0.0549, 0.4991, 0.3416], ["O", 0.1702, 0.7911, 0.7701], ["O", 0.8167, 0.5542, 0.8827], ["O", 0.4972, 0.4178, 0.5679], ["O", 0.2957, 0.7892, 0.5066], ["O", 0.2677, 0.601, 0.3323], ["O", 0.8971, 0.7982, 0.3906], ["O", 0.1828, 0.804, 0.6012], ["O", 0.207, 0.8063, 0.3824], ["O", 0.7257, 0.3381, 0.5679], ["O", 0.2409, 0.5154, 0.6661], ["Y", 0.6894, 0.7757, 0.5935], ["Y", 0.6132, 0.4235, 0.3893], ["O", 0.2443, 0.3964, 0.781], ["O", 0.1873, 0.3453, 0.8885], ["Y", 0.59, 0.4418, 0.6488], ["O", 0.4191, 0.6913, 0.7761], ["O", 0.9754, 0.341, 0.7434], ["O", 0.3274, 0.0792, 0.7441], ["O", 0.4978, 0.8022, 0.5869], ["Y", 0.5355, 0.8593, 0.6765], ["O", 0.3024, 0.1775, 0.5222], ["O", 0.1899, 0.9423, 0.4649], ["Y", 0.5852, 0.8821, 0.8169], ["Nb", 0.665, 0.1684, 0.6088], ["O", 0.8975, 0.9147, 0.5501], ["Y", 0.2654, 0.1614, 0.429], ["Y", 0.2743, 0.2922, 0.5914], ["O", 0.5704, 0.684, 0.67], ["O", 0.7642, 0.6337, 0.6224], ["O", 0.4492, 0.3516, 0.4509], ["O", 0.4629, 0.7591, 0.8887], ["Y", 0.0024, 0.9961, 0.6317], ["Y", 0.9549, 0.9629, 0.8307], ["O", 0.0446, 0.1313, 0.4425], ["Y", 0.2169, 0.1979, 0.7358], ["O", 0.6812, 0.301, 0.4449], ["Y", 0.8343, 0.7554, 0.4756], ["Y", 0.7206, 0.7537, 0.3322], ["Y", 0.8661, 0.4529, 0.4925], ["O", 0.6378, 0.7473, 0.5057], ["O", 0.069, 0.2553, 0.5592], ["Y", 0.415, 0.5286, 0.7205], ["Y", 0.6695, 0.4796, 0.8211], ["O", 0.0654, 0.863, 0.8632], ["Y", 0.5047, 0.17, 0.3002], ["O", 0.4303, 0.7653, 0.4214], ["O", 0.6467, 0.2985, 0.6743], ["Y", 0.3956, 0.8454, 0.3351], ["Y", 0.8873, 0.1031, 0.5108], ["Y", 0.5408, 0.9015, 0.5041], ["O", 0.9572, 0.4178, 0.2581], ["Nb", 0.1563, 0.7576, 0.4585], ["Y", 0.8705, 0.1011, 0.7257], ["O", 0.5238, 0.7449, 0.3205], ["O", 0.9941, 0.8152, 0.6686], ["O", 0.9904, 0.6972, 0.5038], ["O", 0.8205, 0.2202, 0.6555], ["O", 0.5052, 0.5114, 0.8642], ["O", 0.7165, 0.0556, 0.5701], ["O", 0.8888, 0.1136, 0.8225], ["O", 0.5685, 0.6079, 0.4008], ["Y", 0.7419, 0.1809, 0.3957], ["Y", 0.4825, 0.5324, 0.4949], ["O", 0.3722, 0.3435, 0.6748], ["Y", 0.8333, 0.4116, 0.7238], ["O", 0.1982, 0.1363, 0.8301], ["O", 0.0722, 0.2008, 0.6697], ["O", 0.1218, 0.0775, 0.3429], ["Y", 0.0567, 0.8393, 0.3309], ["Nb", 0.4115, 0.6198, 0.3817], ["O", 0.914, 0.2927, 0.4716], ["O", 0.6804, 0.5529, 0.3133], ["O", 0.2203, 0.0673, 0.627], ["Y", 0.5433, 0.2881, 0.5133], ["O", 0.7137, 0.0231, 0.4543], ["O", 0.1276, 0.5515, 0.8327], ["Y", 0.2685, 0.9712, 0.8244], ["O", 0.6076, 0.5228, 0.7372], ["O", 0.8628, 0.5986, 0.768], ["O", 0.5186, 0.0447, 0.6532], ["O", 0.6841, 0.3084, 0.7907], ["O", 0.0664, 0.5614, 0.4363], ["Y", 0.7893, 0.7363, 0.7194], ["Y", 0.2835, 0.9901, 0.5521], ["O", 0.3102, 0.946, 0.2773], ["O", 0.3214, 0.7777, 0.682], ["Y", 0.213, 0.8975, 0.6864], ["Y", 0.7968, 0.4864, 0.269], ["O", 0.5034, 0.084, 0.5419], ["Nb", 0.988, 0.1131, 0.3679], ["Y", 0.0335, 0.3264, 0.826], ["O", 0.7147, 0.3279, 0.3325], ["O", 0.7164, 0.536, 0.4778], ["H", 0.2932, 0.9224, 0.2387], ["H", 0.9325, 0.3263, 0.2506], ["H", 0.544, 0.341, 0.2091], ["H", 0.9057, 0.8656, 0.2361], ["H", 0.4356, 0.8007, 0.9166], ["H", 0.1654, 0.319, 0.9264], ["H", 0.5519, 0.5566, 0.8977], ["H", 0.2217, 0.2127, 0.8545]]}, "structure_after_r2scan": {"lattice_angstrom": [[11.424, 0.0, 0.0], [-5.712, 9.894, 0.0], [0.0, 0.0, 24.199]], "sites_fractional": [["W", 0.1742, 0.6603, 0.0665], ["Se", 0.8427, 0.3273, 0.9952], ["Se", 0.8397, 0.3259, 0.1334], ["W", 0.3413, 0.994, 0.0652], ["Se", 0.0095, 0.6605, 0.9955], ["Se", 0.0069, 0.6603, 0.1346], ["W", 0.1757, 0.1601, 0.0661], ["Se", 0.8424, 0.8269, 0.995], ["Se", 0.8423, 0.8275, 0.1335], ["W", 0.3419, 0.4933, 0.0668], ["Se", 0.0089, 0.1602, 0.9969], ["Se", 0.0073, 0.1599, 0.1344], ["W", 0.5089, 0.8264, 0.0654], ["Se", 0.1766, 0.4965, 0.9977], ["Se", 0.1742, 0.4932, 0.1356], ["W", 0.5103, 0.3272, 0.0661], ["Se", 0.1755, 0.995, 0.996], ["Se", 0.1744, 0.9924, 0.1347], ["W", 0.6763, 0.6607, 0.0648], ["Se", 0.3439, 0.3273, 0.9978], ["Se", 0.343, 0.3264, 0.1354], ["W", 0.8412, 0.993, 0.0648], ["Se", 0.5077, 0.658, 0.9974], ["Se", 0.5104, 0.6609, 0.135], ["W", 0.6748, 0.1592, 0.0641], ["Se", 0.3403, 0.8267, 0.9975], ["Se", 0.3426, 0.8276, 0.1347], ["W", 0.8424, 0.4942, 0.0642], ["Se", 0.5078, 0.1608, 0.9958], ["Se", 0.5088, 0.1581, 0.1337], ["W", 0.0089, 0.827, 0.0646], ["Se", 0.6752, 0.493, 0.9954], ["Se", 0.6783, 0.497, 0.1334], ["W", 0.0085, 0.3278, 0.0656], ["Se", 0.6741, 0.9918, 0.9954], ["Se", 0.6755, 0.9939, 0.1339], ["Y", 0.1829, 0.6089, 0.7367], ["O", 0.9786, 0.6322, 0.3128], ["O", 0.0092, 0.0013, 0.7416], ["Y", 0.5411, 0.1248, 0.7444], ["Y", 0.9993, 0.6527, 0.8397], ["O", 0.417, 0.2278, 0.3598], ["Y", 0.3339, 0.5527, 0.8507], ["Y", 0.2728, 0.6614, 0.5945], ["O", 0.5802, 0.3266, 0.2328], ["O", 0.0073, 0.5451, 0.6708], ["Y", 0.0325, 0.3607, 0.6345], ["O", 0.3045, 0.5001, 0.5449], ["Y", 0.967, 0.6525, 0.6048], ["O", 0.0487, 0.5053, 0.5588], ["O", 0.5516, 0.0418, 0.3471], ["O", 0.7913, 0.9173, 0.6641], ["Y", 0.1257, 0.4169, 0.4903], ["O", 0.6473, 0.0035, 0.7412], ["O", 0.4638, 0.9861, 0.8205], ["O", 0.2923, 0.4704, 0.4271], ["O", 0.9812, 0.2772, 0.3541], ["O", 0.9009, 0.8308, 0.27], ["O", 0.7487, 0.8183, 0.7949], ["O", 0.8184, 0.993, 0.3493], ["Y", 0.0575, 0.5067, 0.3418], ["O", 0.1655, 0.7852, 0.7686], ["O", 0.8156, 0.5463, 0.8824], ["O", 0.4937, 0.417, 0.5664], ["O", 0.2935, 0.7882, 0.5054], ["O", 0.2688, 0.6022, 0.3293], ["O", 0.8978, 0.8021, 0.3911], ["O", 0.1792, 0.7999, 0.5998], ["O", 0.2016, 0.7962, 0.3808], ["O", 0.7226, 0.3359, 0.5673], ["O", 0.2381, 0.51, 0.6643], ["Y", 0.686, 0.7719, 0.5926], ["Y", 0.6117, 0.4237, 0.3886], ["O", 0.2444, 0.3912, 0.7796], ["O", 0.1895, 0.3481, 0.8892], ["Y", 0.5876, 0.437, 0.6469], ["O", 0.4173, 0.6874, 0.7744], ["O", 0.9746, 0.3392, 0.7416], ["O", 0.3248, 0.0739, 0.7423], ["O", 0.4939, 0.7964, 0.5863], ["Y", 0.5311, 0.8542, 0.6757], ["O", 0.3005, 0.1748, 0.521], ["O", 0.1884, 0.9404, 0.4621], ["Y", 0.5839, 0.8764, 0.815], ["Nb", 0.6594, 0.1635, 0.6075], ["O", 0.8945, 0.9113, 0.5488], ["Y", 0.2635, 0.1625, 0.4281], ["Y", 0.271, 0.2901, 0.5895], ["O", 0.5686, 0.6807, 0.6691], ["O", 0.7613, 0.6299, 0.6213], ["O", 0.4467, 0.3515, 0.4498], ["O", 0.4631, 0.756, 0.8895], ["Y", 0.9991, 0.9915, 0.6303], ["Y", 0.9543, 0.9568, 0.827], ["O", 0.046, 0.1377, 0.442], ["Y", 0.2147, 0.1922, 0.7326], ["O", 0.6767, 0.2988, 0.4435], ["Y", 0.8317, 0.7535, 0.4752], ["Y", 0.722, 0.758, 0.3322], ["Y", 0.8626, 0.4497, 0.492], ["O", 0.635, 0.747, 0.5044], ["O", 0.0643, 0.2515, 0.5583], ["Y", 0.4139, 0.5243, 0.7188], ["Y", 0.6691, 0.4779, 0.8197], ["O", 0.0636, 0.8576, 0.8623], ["Y", 0.4999, 0.1689, 0.2994], ["O", 0.4276, 0.763, 0.4202], ["O", 0.6419, 0.2916, 0.6727], ["Y", 0.3943, 0.8437, 0.3335], ["Y", 0.8829, 0.0995, 0.5101], ["Y", 0.5379, 0.8957, 0.5032], ["O", 0.9577, 0.4205, 0.2582], ["Nb", 0.1532, 0.755, 0.4575], ["Y", 0.8676, 0.0964, 0.7238], ["O", 0.5248, 0.7472, 0.3195], ["O", 0.9909, 0.8102, 0.6666], ["O", 0.9882, 0.6957, 0.503], ["O", 0.816, 0.2155, 0.6549], ["O", 0.5103, 0.5184, 0.8628], ["O", 0.7126, 0.0507, 0.5695], ["O", 0.8929, 0.1103, 0.8196], ["O", 0.5678, 0.6083, 0.3998], ["Y", 0.7389, 0.179, 0.3947], ["Y", 0.4788, 0.5316, 0.4931], ["O", 0.3698, 0.3393, 0.6731], ["Y", 0.8294, 0.4064, 0.7224], ["O", 0.1944, 0.1318, 0.8277], ["O", 0.0687, 0.1963, 0.6685], ["O", 0.1208, 0.0809, 0.3418], ["Y", 0.057, 0.8422, 0.3311], ["Nb", 0.4102, 0.6188, 0.3797], ["O", 0.9074, 0.2883, 0.4706], ["O", 0.6839, 0.5577, 0.3128], ["O", 0.2176, 0.0643, 0.6261], ["Y", 0.5409, 0.2873, 0.5121], ["O", 0.7092, 0.0213, 0.4537], ["O", 0.1283, 0.5475, 0.8312], ["Y", 0.2648, 0.9653, 0.8217], ["O", 0.6068, 0.5175, 0.7347], ["O", 0.861, 0.5949, 0.7677], ["O", 0.5139, 0.0388, 0.6524], ["O", 0.6781, 0.3044, 0.7887], ["O", 0.063, 0.5575, 0.4364], ["Y", 0.7877, 0.732, 0.7172], ["Y", 0.2798, 0.9868, 0.5506], ["O", 0.3046, 0.9475, 0.2786], ["O", 0.3174, 0.7721, 0.6806], ["Y", 0.2091, 0.8919, 0.6847], ["Y", 0.7939, 0.4824, 0.2695], ["O", 0.5009, 0.0833, 0.5423], ["Nb", 0.9892, 0.1189, 0.3673], ["Y", 0.0387, 0.3223, 0.8229], ["O", 0.7114, 0.3256, 0.3315], ["O", 0.7135, 0.5338, 0.4769], ["H", 0.2827, 0.9281, 0.24], ["H", 0.9377, 0.3288, 0.2533], ["H", 0.5324, 0.3759, 0.2293], ["H", 0.9209, 0.9062, 0.2463], ["H", 0.4274, 0.8055, 0.9084], ["H", 0.1718, 0.3161, 0.9265], ["H", 0.565, 0.5746, 0.893], ["H", 0.2204, 0.2086, 0.852]]}, "definitions": "The barrier for holes is the channel's valence edge less the insulator's, and that for electrons is the insulator's conduction edge less the channel's. By our own rule, the glass's valence edge passes over one filled level for every 20 anions, which in oxides usually puts it 0.2 to 0.7 eV under the highest, and with nitrogen can put it further. Its conduction edge passes over up to as many empty levels that are spread over fewer than ten atoms.", "run_times": ["r²SCAN and HSE06 on the channel in our DFT code, 2 runs (3 to 12 atoms): 24 to 45 s each on 16 vCPUs (AMD EPYC, Intel Xeon).", "melt, quench and vibrations of the glass with PET-MAD, 6 runs (99 atoms): 1,892 to 1,961 s each on 4 vCPUs (AMD EPYC).", "r²SCAN relaxation of the glass in our DFT code, 6 runs (99 atoms): 139 to 394 s each on 16 vCPUs (AMD EPYC).", "levels of the glass in our DFT code, once with HSE06 and twice with dielectric-dependent PBE0, 6 runs (99 atoms): 186 to 513 s each on 16 vCPUs (AMD EPYC).", "melt and quench of the film with PET-MAD, 16 runs (126 atoms): 1,921 to 4,593 s each on 4 vCPUs (AMD EPYC).", "relaxation of the sheet on the film with PET-MAD and D3, 16 runs (162 atoms): 393 to 769 s each on 4 vCPUs (AMD EPYC, Intel Xeon).", "r²SCAN+rVV10 relaxation of the stack in our DFT code, 15 runs (162 atoms): 89 to 144 s each on 16 vCPUs (AMD EPYC, Intel Xeon).", "r²SCAN+rVV10 relaxation of the stack in our DFT code, with no result as it stopped with an error, 2 runs: 157 to 203 s each on 16 vCPUs (AMD EPYC)."]}